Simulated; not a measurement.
{"formula": "BaMn(PO4)2", "space_group": "C2/m", "property": "lattice thermal conductivity", "of": {"temperature_K": 600}, "method": {"name": "the phonons' Boltzmann equation with three-phonon, four-phonon and isotope scattering but none by spins, and wave-like tunnelling between branches, on forces from r²SCAN+U", "program": "The DFT code, phono3py 4.13 and FourPhonon 1.3, with our own scripts for the force constants", "known_error": "In our test of r²SCAN near 300 K on 7 crystals with such strongly damped phonons, it was typically a factor of 1.4 from the measured value, and mostly too low. None of those was a metal or a magnet, or held hydrogen."}, "notes": ["The crystal is taken as perfectly ordered, and any mixing of its elements on one kind of site, as in a solid solution, would usually lower the conductivity, and greatly if their masses differ widely.", "The conductivity is a mean over directions, for the perfect lattice as it is at 0 K, whether or not that survives to this temperature.", "The force constants were fitted to the forces in 58 randomly displaced supercells, with Born charges found by perturbation theory with PBEsol+U, on the crystal as relaxed in that, with a U of 3.9 eV on Mn.", "The strongest bonds set the cubic forces' share, which says little of a loosely held atom.", "The carriers' medians are weighted by the heat that each mode carries, and that of the free path needn't be the product of the other two. These medians follow whichever modes still carry the heat, so more scattering can raise them.", "The carriers' speed along a direction is only its part that way, and the figures that name no direction are of the mean.", "Branches are counted from the lowest at each wavevector.", "The phonons' mesh has 630 wavevectors, and a listed mode's share of the heat is that of all its equivalent wavevectors together. The modes nearest Γ also stand for the longer waves that the mesh misses, so their shares, and those of the lowest frequencies, depend on the mesh. The four-phonon rates are sampled at random, so the lifetime and share of a mode that is scattered mostly that way can be far off.", "Tunnelling between branches is in the conductivity, and is left out of the shares of the heat and of the medians.", "An element's sites are numbered in the order in which the structure lists them.", "The heat capacity and the diffusivity too are the vibrations' alone.", "Wavevectors q are in the reciprocal axes of the conventional cell.", "The remaining notes are on the crystal's structure and ground state.", "In our tests on oxides, the gap in r²SCAN with a U missed measured ones by 0.5 eV on average, and was about as often too wide as too narrow.", "r²SCAN+U can choose the wrong magnetic order, or give one to a crystal that really has none."], "caution": "Some of these results are doubtful; see the notes after them.", "values": {"conductivity_W_per_m_K": 1.8, "conductivity_by_axis_W_per_m_K": {"a": 1.8, "b": 2.5, "c": 1.2}, "principal_conductivities_W_per_m_K": [1.2, 1.8, 2.5], "isotopically_pure_conductivity_W_per_m_K": 1.8, "conductivity_in_100_nm_grains_W_per_m_K": 1.7, "conductivity_by_axis_within_one_100_nm_grain_W_per_m_K": {"a": 1.6, "b": 2.5, "c": 1.1}, "frequency_below_which_heat_is_carried_in_100_nm_grains_cm-1": {"50%": 148, "90%": 549}, "percent_of_heat_by_the_lowest_three_branches_in_100_nm_grains": 37, "lattice_thermal_diffusivity_mm2_per_s": 0.66, "isochoric_heat_capacity_MJ_per_m3_K": 2.75, "heat_carriers": {"median_free_path_nm": 1.6, "median_speed_km_per_s": 2.5, "median_lifetime_ps": 0.6, "percent_of_heat_capacity_that_carries_half_the_heat": 5.0}, "heat_carriers_along_the_best_direction": {"median_speed_km_per_s": 2.1, "median_lifetime_ps": 0.49, "percent_of_heat_capacity_that_carries_half_the_heat": 5.4}, "heat_carriers_along_the_worst_direction": {"median_speed_km_per_s": 2.3, "median_lifetime_ps": 2.9, "percent_of_heat_capacity_that_carries_half_the_heat": 0.24}, "frequency_below_which_heat_is_carried_cm-1": {"50%": 131, "90%": 533}, "percent_of_heat_by_frequency_cm-1": {"0 to 100": 44, "100 to 200": 17, "200 to 300": 13, "300 to 400": 10, "400 to 500": 5, "500 to 600": 4, "600 to 700": 2, "700 to 800": 0, "800 to 900": 0, "900 to 1000": 1, "over 1000": 4}, "percent_of_heat_by_branch": {"1": 12, "2": 14, "3": 15, "4": 4, "5": 5, "6": 3, "7 to 36": 46}, "modes_that_carry_the_most_heat": [{"branch": 3, "at": "q = (0, 0, 1/7)", "equivalent_wavevectors": 2, "frequency_cm-1": 35, "speed_km_per_s": 5.7, "lifetime_ps": 13, "percent_of_heat": 4.0}, {"branch": 3, "at": "q = (1/5, 0, 0)", "equivalent_wavevectors": 2, "frequency_cm-1": 43, "speed_km_per_s": 4.9, "lifetime_ps": 5.9, "percent_of_heat": 2.0}, {"branch": 1, "at": "q = (1/5, 0, −1/7)", "equivalent_wavevectors": 2, "frequency_cm-1": 31, "speed_km_per_s": 2.9, "lifetime_ps": 16, "percent_of_heat": 1.5}, {"branch": 3, "at": "q = (1/5, 1/9, 0)", "equivalent_wavevectors": 4, "frequency_cm-1": 63, "speed_km_per_s": 4.3, "lifetime_ps": 3.5, "percent_of_heat": 1.4}, {"branch": 2, "at": "q = (1/5, 0, 0)", "equivalent_wavevectors": 2, "frequency_cm-1": 28, "speed_km_per_s": 3.1, "lifetime_ps": 9.9, "percent_of_heat": 1.3}, {"branch": 2, "at": "q = (0, 1/9, 1/7)", "equivalent_wavevectors": 4, "frequency_cm-1": 35, "speed_km_per_s": 3.3, "lifetime_ps": 6.3, "percent_of_heat": 1.3}, {"branch": 1, "at": "q = (1/5, 0, 0)", "equivalent_wavevectors": 2, "frequency_cm-1": 27, "speed_km_per_s": 3.2, "lifetime_ps": 8.3, "percent_of_heat": 1.2}, {"branch": 1, "at": "q = (0, 1/9, 1/7)", "equivalent_wavevectors": 4, "frequency_cm-1": 31, "speed_km_per_s": 3.0, "lifetime_ps": 6.8, "percent_of_heat": 1.2}], "heat_capacity_weighted_anharmonic_linewidth_percent_of_frequency": 5.1, "cubic_forces_at_classical_thermal_displacements_percent_of_harmonic": 19, "four_phonon_percent_of_heat_carrying_phonons_scattering": 25, "tunnelling_percent_of_conductivity": 26}, "structure": {"cell": {"a": 7.984, "b": 5.127, "c": 7.693, "beta": 95.08}, "sites": [["Ba", "2a", 0, 0, 0], ["Mn", "2c", 0, 0, 0.5], ["P", "4i", 0.3703, 0, 0.6955], ["O", "4i", 0.2313, 0, 0.5466], ["O", "4i", 0.3175, 0, 0.8798], ["O", "8j", 0.0172, 0.2546, 0.3227]], "relaxed_in": "r²SCAN+U (U = 1.7 eV on Mn)", "starting_structure": "a calculated one, made by putting other elements into a structure from the Materials Project or the Crystallography Open Database and relaxing it with the learned potential PET-OMat"}, "ground_state": {"method": "r²SCAN+U", "program": "dft", "energy_above_hull_meV_per_atom": 0, "magnetic_order": "antiferromagnetic"}, "notes_on_the_results": {"notes": ["The direction of the lowest principal value lies 7° from the normal to a and b.", "The forces are those of the antiferromagnetic state that was calculated, at 0 K. Its spins then have less symmetry than the crystal, so the fit averages the force constants over their domains, and misses the harmonic forces by 0.5%. Heat that the spins carry is left out, and so is their scattering of phonons. That scattering would lower the lattice's part, above all where the spins are disordered. In our test at 300 K, MnF₂, MnO and MnTe, and NiO and Fe₂O₃ with a U, came out at 0.7 to 1.4 times their measured conductivities, but Cr₂O₃ at 3.4 times.", "The conductivity would be 35% higher without four-phonon scattering, and 1% lower in the relaxation-time approximation.", "Our own correction for the longest sound waves, which phono3py's mesh samples poorly, gives 7% of the conductivity.", "The grains' walls are taken to scatter every phonon. The conductivity in grains includes 0.48 W/(m K) of tunnelling, which was calculated again with the walls' scattering added to the modes' widths. The values by axis within one grain include tunnelling.", "Tunnelling isn't calculated again for the mean values without four-phonon scattering and with one isotope of each element, but is held at 0.48 W/(m K).", "By the fitted force constants, the lowest optical mode at Γ is 78 cm⁻¹, moving the atoms mostly along a, with 63% of its kinetic energy on Ba, 18% on O (10% on O3) and 11% on Mn; and the lowest mode of the waves that double the cell, at q = (1, 0, 1/2), is 35 cm⁻¹, moving the atoms mostly along b, with 69% of its kinetic energy on Ba and 30% on O (24% on O3). Under 40 cm⁻¹ the fit can be off by tens of cm⁻¹, and can hide a weak instability. A mode can be low because its atoms are heavy, so these shares needn't show which atom is held most loosely.", "At 600 K its phonons are strongly damped. Heat then also shifts their frequencies, which is left out, and can change the value by a third or more.", "A separate calculation of its harmonic spectrum, by frozen waves, found no imaginary mode at its own wavevectors."]}, "run_times": {"this_property": ["Drawing of randomly displaced supercells: 3 s on 4 vCPUs (AMD EPYC).", "r²SCAN+U single point, 62 runs (spin-polarised): from 11 s (96 atoms, 2 k-points) to 58 s (120 atoms, 8 k-points) on 16 vCPUs, summing to 27 min.", "PBEsol+U single point, 2 runs (24 atoms, spin-polarised): 10 s (45 k-points) and 21 s (128 k-points) on 16 vCPUs (AMD EPYC).", "PBEsol+U relaxation (24 atoms, 45 k-points, spin-polarised, 6 steps): 17 s on 16 vCPUs (AMD EPYC).", "PBEsol+U single point with band energies, 2 runs (24 atoms, 128 k-points, spin-polarised): 27 s (bands at 61 k-points) and 37 s (bands at 146 k-points) on 16 vCPUs (AMD EPYC).", "PBEsol+U DFPT permittivity and Born charges with their ground state (24 atoms, 54 k-points, further k-points of its own for the field's response, spin-polarised): 64 s on 16 vCPUs (AMD EPYC).", "phono3py and FourPhonon, phonon Boltzmann transport with three-phonon scattering and randomly sampled four-phonon processes, after a fit of force constants to given forces (12 atoms, 630 three-phonon q-points): 6.3 min on 16 vCPUs (Intel Xeon).", "Together these used 9.7 vCPU-hours."]}}